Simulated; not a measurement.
{"material": "Hf0.5Zr0.5O2 with Gd on 6.25% of the cation sites, Ti on 3.12% of the cation sites and compensating vacancies on 1.56% of the O sites, stress-free", "series": ["Hf0.5Zr0.5O2 with 2 X on cation sites, 1 Ti on cation sites and 1 anion vacancy, in a cell of 32 formula units, stress-free: the element X changes", "Hf0.5Zr0.5O2 with 2 Gd on cation sites, 1 X on cation sites and 1 anion vacancy, in a cell of 32 formula units, stress-free: the element X changes", "Fluorite oxides with 2 Gd on cation sites, 1 Ti on cation sites and 1 anion vacancy, in a cell of 32 formula units, stress-free: the host changes", "Hf0.5Zr0.5O2 with 2n Gd on cation sites, n Ti on cation sites and n anion vacancies, in a cell of 32 formula units, stress-free: the number n changes"], "method": "Plane-wave PAW DFT in our DFT code, with static nuclei, in a neutral periodic cell of 32 formula units, Zr15Hf14Gd2TiO63. Structures were searched with the learned potential PET-MAD, which also proposed the steps, and relaxed on r²SCAN+rVV10's forces at the k-point (¼, ¼, ¼). Values in r²SCAN, PBEsol and LDA are each relaxed again in that functional, on its own lattice, and HSE06's are single points on the r²SCAN+rVV10 structures. Energies, gaps and charges are taken on four k-points that include Γ, after a search for lower electronic states, which also tries spin in the main method, and in the others if the gap is narrow. A gap is between the last filled and the first empty level there, a defect's included. The smooth cutoff is centred at 570 eV, or 510 eV in HSE06. The cell's edges are free and its angles held. The polar phase's long axis is a, its polar and spacer layers alternate along b, and its polar axis is c. Space groups are those of the pure oxides. The starting state was tested for a plateau by relaxing its atoms further, towards 0.001 eV/Å, and then its cell if they moved, and any fall of over 0.5 meV per formula unit was kept. The reversed states and any minimum on a route weren't tested so. The cations are in one fixed quasi-random arrangement. The 4f shell of Gd is held in the core. Coordinations are Hoppe's effective ones, with their weighted bond lengths. The dopants' and vacancies' sites aren't searched again in the reversed state, so it can differ in energy. Uniform reversal is a climbing elastic band on which the rows of anions along c are held in step, as is the ions' net shift along a and b. The atoms are otherwise free. A barrier is its top over the starting state. That top wasn't tested for a second unstable direction, so a lower way may lie beside it. The polarisation is half the charge that a reversal moves along c, by Berry phases. Those phases, and the images' and the reversed state's energies, are at (¼, ¼, ¼). The steepest slope is the field along c at which the band's own path would run downhill throughout. Nothing is relaxed in a field, so it only estimates the intrinsic coercive field. Real films switch by nuclei and moving walls, at lower fields. The free path holds no atoms, and its barrier depends on the cell's size. It was searched with PET-MAD, on which its way between the saddles rests. The other methods have only the saddle that is highest in the main one.", "known_errors": ["The checks against measurements give mean differences, for r²SCAN+rVV10 unless another method is named. Our marks were set beforehand. A value's is in brackets, and changes between compositions or stresses have to be within 50% of their size, with 80% going the right way.", "The polarisation by the tetragonal route, against spontaneous ones inferred from Y-doped HfO2 films: 12% off on 3 values (mark 20%). This met our marks.", "That polarisation, against √3 times the remanent one of (111) HfO2 films with Ce, Y or Zr: 2.1 times as large on 5 values (mark 20%); the changes are 46% off; 2 of 2 go the right way. This missed our marks. A remanent value counts only the part of a film that is polar and switches.", "The steepest slope of a uniform reversal's energy against its polarisation, on the route where it's least, against the coercive fields along c of (111) HfO2 films with Ce, Y or Zr: 7.7 times as large on 5 values (mark 50%). This missed our marks. Films switch by nuclei and moving walls.", "Barriers have no measured values. Other dopants weren't checked, nor the effects of vacancies or strain.", "VASP's r²SCAN+rVV10 differs by 4% on 22 barriers (of 74 meV per formula unit on average).", "In undoped crystals, on 24 barriers (of 106 meV per formula unit on average), the differences from the RPA are 5% for r²SCAN+rVV10, 7% for r²SCAN, 5% for PBEsol, 9% for LDA and 12% for HSE06.", "The free path is searched twice, the second time harder, and the lower sound one is kept. ", "Our DFT code warns that the Berry phases' mesh is coarse, but 2×2×4 k-points changed 15 polarisations by 0.3% at most.", "Another quasi-random arrangement of the dopants changed 48 uniform barriers by 11% on average, and 37 meV per formula unit at most."], "starting_state": {"r²SCAN+rVV10": {"a_b_c_A": [5.252, 5.068, 5.094], "volume_per_cation_site_A3": 33.89, "by_element": {"Gd": {"coordination": 6.9, "bond_A": 2.304, "bader_charge_e": 2.21}, "Hf": {"coordination": 6.7, "bond_A": 2.129, "bader_charge_e": 2.73}, "Zr": {"coordination": 6.6, "bond_A": 2.144, "bader_charge_e": 2.69}, "Ti": {"coordination": 5.6, "bond_A": 1.987, "bader_charge_e": 2.32}, "O": {"coordination": 3.4, "bond_A": 2.136, "bader_charge_e": -1.35}}, "mean_anion_shifts_from_fluorite_A": {"tetragonal_along_a": 0.331, "polar_along_c": 0.262, "antipolar_along_c": 0.255}}, "gap_eV": {"r²SCAN+rVV10": 3.11, "HSE06": 4.38}}, "uniform_reversal": {"by the tetragonal structure": {"motion": "The threefold oxygens go back through their fluorite sites, and the same layers end polar.", "barrier_meV_per_formula_unit": {"r²SCAN+rVV10": 31.7, "r²SCAN": 32.1, "PBEsol": 30.6, "HSE06": 32.1}, "polarisation_uC_per_cm2": {"r²SCAN+rVV10": 48.0, "r²SCAN": 46.1, "PBEsol": 48.6, "LDA": 50.3}, "steepest_slope_as_a_field_there_and_back_MV_per_cm": {"r²SCAN+rVV10": [9.1, 9.1], "r²SCAN": [9.2, 8.7], "PBEsol": [9.0, 9.7], "LDA": [7.8, 9.3]}, "reversed_state's_energy_meV_per_formula_unit": {"r²SCAN+rVV10": 3.1, "r²SCAN": 3.4, "PBEsol": 2.9, "LDA": 2.2}, "r²SCAN+rVV10": {"tetragonal_minimum": "yes", "anions'_mean_travel_against_the_cations_A": 0.525, "effective_charge_of_an_anion_over_that_travel_e": -1.96, "images": {"charge_switched_uC_per_cm2": [0.0, 7.7, 15.8, 35.0, 45.6, 54.5, 63.5, 71.5, 78.2, 84.9, 90.5, 95.9], "energy_meV_per_formula_unit": [0.0, 7.2, 22.1, 31.6, 26.0, 12.8, 5.8, 12.3, 21.2, 24.6, 19.0, 8.4, 3.1], "largest_force_left_eV_per_A": 0.07}}, "top": {"r²SCAN+rVV10": {"a_b_c_A": [5.215, 5.089, 5.092], "volume_per_cation_site_A3": 33.79, "by_element": {"Gd": {"coordination": 7.5, "bond_A": 2.333, "bader_charge_e": 2.22}, "Hf": {"coordination": 6.3, "bond_A": 2.121, "bader_charge_e": 2.73}, "Zr": {"coordination": 6.5, "bond_A": 2.144, "bader_charge_e": 2.69}, "Ti": {"coordination": 5.0, "bond_A": 1.963, "bader_charge_e": 2.32}, "O": {"coordination": 3.2, "bond_A": 2.135, "bader_charge_e": -1.35}}, "mean_anion_shifts_from_fluorite_A": {"tetragonal_along_a": 0.274, "polar_along_c": 0.111, "antipolar_along_c": 0.085}}, "gap_eV": {"r²SCAN+rVV10": 3.25, "HSE06": 4.51}}}, "with the layers changing roles": {"motion": "The spacer layers turn polar as the polar ones turn into spacers. Halfway is the Pbcn structure, or the tetragonal one where the antipolar shift vanishes.", "barrier_meV_per_formula_unit": {"r²SCAN+rVV10": 31.8, "r²SCAN": 32.8, "PBEsol": 30.7, "HSE06": 32.4}, "polarisation_uC_per_cm2": {"r²SCAN+rVV10": 48.0, "r²SCAN": 45.9, "PBEsol": 48.3, "LDA": 50.2}, "steepest_slope_as_a_field_there_and_back_MV_per_cm": {"r²SCAN+rVV10": [8.7, 7.4], "r²SCAN": [9.1, 7.2], "PBEsol": [8.6, 7.1], "LDA": [7.5, 6.9]}, "reversed_state's_energy_meV_per_formula_unit": {"r²SCAN+rVV10": 8.0, "r²SCAN": 7.7, "PBEsol": 8.7, "LDA": 10.2}, "antipolar_shift_near_halfway_A": {"r²SCAN+rVV10": 0.0, "r²SCAN": 0.01, "PBEsol": 0.0, "LDA": 0.0}, "r²SCAN+rVV10": {"anions'_mean_travel_against_the_cations_A": 0.528, "effective_charge_of_an_anion_over_that_travel_e": -1.96, "images": {"charge_switched_uC_per_cm2": [0.0, 5.8, 11.5, 17.3, 22.8, 26.9, 38.4, 50.3, 58.0, 66.7, 75.4, 80.2, 85.3, 90.7, 96.1], "energy_meV_per_formula_unit": [0.0, 4.1, 13.4, 23.7, 30.0, 31.7, 24.1, 14.0, 15.0, 23.2, 28.7, 26.6, 20.2, 11.9, 8.0], "largest_force_left_eV_per_A": 0.07}}, "top": {"r²SCAN+rVV10": {"a_b_c_A": [5.216, 5.089, 5.091], "volume_per_cation_site_A3": 33.78, "by_element": {"Gd": {"coordination": 7.5, "bond_A": 2.333, "bader_charge_e": 2.22}, "Hf": {"coordination": 6.4, "bond_A": 2.123, "bader_charge_e": 2.73}, "Zr": {"coordination": 6.4, "bond_A": 2.142, "bader_charge_e": 2.69}, "Ti": {"coordination": 5.0, "bond_A": 1.974, "bader_charge_e": 2.33}, "O": {"coordination": 3.2, "bond_A": 2.136, "bader_charge_e": -1.35}}, "mean_anion_shifts_from_fluorite_A": {"tetragonal_along_a": 0.275, "polar_along_c": 0.108, "antipolar_along_c": 0.084}}, "gap_eV": {"r²SCAN+rVV10": 3.18, "HSE06": 4.45}}}, "across the cation planes": {"motion": "The threefold oxygens go on through a plane of cations, by the Pbcm structure. That moves charge the opposite way to the other two routes.", "barrier_meV_per_formula_unit": {"r²SCAN+rVV10": 137.4, "r²SCAN": 146.2, "PBEsol": 137.9, "LDA": 137.9, "HSE06": 161.7}, "polarisation_uC_per_cm2": {"r²SCAN+rVV10": 67.4, "r²SCAN": 68.7, "PBEsol": 67.3, "LDA": 67.4}, "steepest_slope_as_a_field_there_and_back_MV_per_cm": {"r²SCAN+rVV10": [15.1, 17.8], "r²SCAN": [15.6, 18.4], "PBEsol": [15.5, 18.4], "LDA": [16.2, 18.5]}, "reversed_state's_energy_meV_per_formula_unit": {"r²SCAN+rVV10": 9.9, "r²SCAN": 9.8, "PBEsol": 8.3, "LDA": 8.4}, "r²SCAN+rVV10": {"anions'_mean_travel_against_the_cations_A": 0.715, "effective_charge_of_an_anion_over_that_travel_e": -2.02, "images": {"charge_switched_uC_per_cm2": [0.0, 7.8, 18.3, 32.0, 49.9, 70.2, 88.5, 104.2, 116.8, 127.0, 134.8], "energy_meV_per_formula_unit": [0.0, 7.4, 36.1, 77.7, 119.3, 137.4, 122.9, 90.4, 55.4, 19.3, 9.9], "largest_force_left_eV_per_A": 0.06}}, "top": {"r²SCAN+rVV10": {"a_b_c_A": [5.282, 5.014, 5.034], "volume_per_cation_site_A3": 33.33, "by_element": {"Gd": {"coordination": 6.8, "bond_A": 2.314, "bader_charge_e": 2.2}, "Hf": {"coordination": 6.1, "bond_A": 2.108, "bader_charge_e": 2.71}, "Zr": {"coordination": 6.3, "bond_A": 2.136, "bader_charge_e": 2.68}, "Ti": {"coordination": 4.8, "bond_A": 1.905, "bader_charge_e": 2.3}, "O": {"coordination": 3.0, "bond_A": 2.109, "bader_charge_e": -1.35}}, "mean_anion_shifts_from_fluorite_A": {"tetragonal_along_a": 0.34, "polar_along_c": 0.629, "antipolar_along_c": 0.624}}, "gap_eV": {"r²SCAN+rVV10": 3.21, "HSE06": 4.51}}}}, "easiest_uniform_route": {"r²SCAN+rVV10": "by the tetragonal structure or with the layers changing roles (within 2 meV)", "r²SCAN": "by the tetragonal structure or with the layers changing roles (within 2 meV)", "PBEsol": "by the tetragonal structure or with the layers changing roles (within 2 meV)", "HSE06": "by the tetragonal structure or with the layers changing roles (within 2 meV)"}, "lowest_free_path_found": {"search": "PET-MAD relaxed 14 paths, towards 3 reversed states. The one that was kept, by its r²SCAN+rVV10 top, began as the route by the tetragonal structure, taken as a moving front. It has 2 high summits in PET-MAD, of which r²SCAN+rVV10 refined 1.", "barrier_meV_per_formula_unit": {"r²SCAN+rVV10": 24.1, "r²SCAN": 23.9, "PBEsol": 22.8, "LDA": 18.6, "HSE06": 22.8}, "r²SCAN+rVV10": {"barrier_eV_per_cell": 0.77, "barrier_over_the_lowest_uniform_one": 0.76, "rows_of_oxygen_at_the_top": {"under a fifth of the way": 3, "on their way": 5, "over four fifths of the way": 0}}, "top": {"r²SCAN+rVV10": {"a_b_c_A": [5.221, 5.086, 5.101], "volume_per_cation_site_A3": 33.86, "by_element": {"Gd": {"coordination": 7.5, "bond_A": 2.339, "bader_charge_e": 2.22}, "Hf": {"coordination": 6.4, "bond_A": 2.124, "bader_charge_e": 2.73}, "Zr": {"coordination": 6.5, "bond_A": 2.142, "bader_charge_e": 2.69}, "Ti": {"coordination": 5.3, "bond_A": 1.968, "bader_charge_e": 2.33}, "O": {"coordination": 3.3, "bond_A": 2.136, "bader_charge_e": -1.35}}, "mean_anion_shifts_from_fluorite_A": {"tetragonal_along_a": 0.284, "polar_along_c": 0.131, "antipolar_along_c": 0.114}}, "gap_eV": {"r²SCAN+rVV10": 3.27, "HSE06": 4.55}}}, "changes": {"from": "Hf0.5Zr0.5O2, stress-free", "the barrier to uniform reversal by the tetragonal structure, in meV per formula unit": {"r²SCAN+rVV10": -30.5, "r²SCAN": -29.0, "PBEsol": -28.6, "HSE06": -27.3, "methods_agree_on_the_sign": "yes"}, "the barrier to uniform reversal with the layers changing roles, in meV per formula unit": "Not compared, as the two cases' bands pass by different structures halfway.", "the barrier to uniform reversal across the cation planes, in meV per formula unit": {"r²SCAN+rVV10": -10.8, "r²SCAN": -15.6, "PBEsol": -14.5, "LDA": -10.4, "HSE06": -19.8, "methods_agree_on_the_sign": "yes"}, "the barrier on the lowest free path found, in meV per formula unit": {"methods_agree_on_the_sign": "yes", "note": "The two paths lead to different reversed states, by different routes, which the methods can rank differently."}, "the polarisation that reverses by the tetragonal structure, in μC/cm²": {"r²SCAN+rVV10": -5.8, "r²SCAN": -5.9, "PBEsol": -5.9, "LDA": -6.4, "methods_agree_on_the_sign": "yes"}, "the polarisation that reverses across the cation planes, in μC/cm²": {"r²SCAN+rVV10": 0.1, "r²SCAN": 0.2, "PBEsol": 0.3, "LDA": 0.7, "methods_agree_on_the_sign": "too close to tell"}}, "r²SCAN+rVV10_structure_at_the_top_by_the_tetragonal_structure": {"cell_A": [[10.431, 0.0, 0.0], [0.0, 10.178, 0.0], [0.0, 0.0, 10.184]], "fractional_positions": {"Gd": "0.0050 0.9974 0.0145; 0.4963 0.4988 0.5031", "Hf": "0.0060 0.0043 0.5077; 0.9914 0.2469 0.7571; 0.9978 0.5010 0.5144; 0.9963 0.7454 0.2582; 0.2550 0.2463 0.5044; 0.2562 0.7553 0.5148; 0.5098 0.2481 0.2659; 0.4965 0.2486 0.7656; 0.5141 0.5127 0.0001; 0.4929 0.7473 0.2543; 0.7456 0.0007 0.7604; 0.7612 0.2492 0.0079; 0.7584 0.2425 0.5099; 0.7629 0.7476 0.0035", "Zr": "0.9964 0.2513 0.2585; 0.0120 0.4996 0.0133; 0.9960 0.7482 0.7588; 0.2482 0.0053 0.2623; 0.2414 0.0091 0.7579; 0.2480 0.2412 0.0024; 0.2408 0.5089 0.7539; 0.2591 0.7463 0.0150; 0.5075 0.0057 0.0140; 0.5073 0.0018 0.5156; 0.4898 0.7492 0.7580; 0.7462 0.0033 0.2588; 0.7395 0.5076 0.2554; 0.7414 0.5075 0.7541; 0.7565 0.7476 0.5078", "Ti": "0.2269 0.5150 0.2884", "O": "0.1480 0.1255 0.1410; 0.1070 0.1407 0.3896; 0.1444 0.1372 0.6331; 0.1144 0.1440 0.8823; 0.1207 0.3738 0.1544; 0.1514 0.3990 0.4127; 0.0858 0.3918 0.6600; 0.1684 0.3964 0.9064; 0.1524 0.6171 0.1472; 0.1012 0.6310 0.3883; 0.1394 0.6356 0.6335; 0.1058 0.6354 0.8924; 0.1098 0.8667 0.1596; 0.1658 0.8992 0.4126; 0.0898 0.8905 0.6541; 0.1682 0.8824 0.8980; 0.3943 0.1484 0.1371; 0.3610 0.1168 0.3934; 0.3957 0.1279 0.6396; 0.3571 0.1077 0.8913; 0.3755 0.3715 0.3465; 0.3395 0.3708 0.6414; 0.4129 0.3546 0.9210; 0.4002 0.6167 0.1317; 0.3393 0.6270 0.3769; 0.3826 0.6319 0.6362; 0.3586 0.6122 0.8852; 0.3512 0.8751 0.1539; 0.4167 0.8556 0.4104; 0.3430 0.8746 0.6535; 0.4184 0.8523 0.9162; 0.6468 0.1361 0.1394; 0.6080 0.1294 0.3915; 0.6478 0.1311 0.6401; 0.6049 0.1392 0.8915; 0.5781 0.3926 0.1505; 0.6544 0.3717 0.3908; 0.5936 0.3826 0.6630; 0.6675 0.3952 0.9089; 0.6484 0.6319 0.1232; 0.6084 0.6367 0.3697; 0.6418 0.6341 0.6296; 0.6117 0.6400 0.8769; 0.5938 0.8906 0.1613; 0.6662 0.8929 0.4107; 0.5909 0.8901 0.6618; 0.6631 0.8977 0.9139; 0.8889 0.1295 0.1450; 0.8573 0.1102 0.3935; 0.8969 0.1174 0.6370; 0.8519 0.1214 0.8822; 0.8474 0.3729 0.1508; 0.9089 0.3557 0.4081; 0.8411 0.3631 0.6527; 0.9217 0.3525 0.9122; 0.8992 0.6197 0.1421; 0.8523 0.6074 0.3949; 0.8922 0.6177 0.6441; 0.8574 0.6049 0.8960; 0.8471 0.8643 0.1522; 0.9184 0.8558 0.4050; 0.8406 0.8656 0.6494; 0.9005 0.8532 0.8932"}}, "run_times": ["tighter r²SCAN+rVV10 relaxations of the phases in our DFT code, 12 runs (95 atoms): 62 to 256 s each on 8 vCPUs (AMD EPYC, Intel Xeon).", "one route's r²SCAN+rVV10 relaxations and elastic bands in our DFT code, with starts and steps from PET-MAD, 3 runs (95 atoms): 1,630 to 2,759 s each on 8 vCPUs (Intel Xeon).", "a search for paths with PET-MAD, and its r²SCAN+rVV10 saddles in our DFT code, 2 runs (95 atoms): 762 to 1,577 s each on 16 vCPUs (Intel Xeon).", "r²SCAN+rVV10 single points in our DFT code, with a search for lower electronic states and Bader charges (95 atoms): 2,848 s on 8 vCPUs (Intel Xeon).", "the phases, bands and saddle relaxed again in r²SCAN, in our DFT code, with steps from PET-MAD (95 atoms): 2,101 s on 8 vCPUs (AMD EPYC).", "tighter r²SCAN relaxations of the phases in our DFT code (95 atoms): 226 s on 8 vCPUs (Intel Xeon).", "r²SCAN single points in our DFT code, with a search for lower electronic states (95 atoms): 796 s on 8 vCPUs (AMD EPYC).", "the phases, bands and saddle relaxed again in PBEsol, in our DFT code, with steps from PET-MAD (95 atoms): 1,425 s on 8 vCPUs (Intel Xeon).", "tighter PBEsol relaxations of the phases in our DFT code (95 atoms): 177 s on 8 vCPUs (Intel Xeon).", "PBEsol single points in our DFT code, with a search for lower electronic states (95 atoms): 935 s on 8 vCPUs (AMD EPYC).", "the phases, bands and saddle relaxed again in LDA, in our DFT code, with steps from PET-MAD (95 atoms): 1,369 s on 8 vCPUs (AMD EPYC).", "tighter LDA relaxations of the phases in our DFT code (95 atoms): 212 s on 8 vCPUs (Intel Xeon).", "LDA single points in our DFT code, with a search for lower electronic states (95 atoms): 495 s on 8 vCPUs (Intel Xeon).", "HSE06 single points in our DFT code, with a search for lower electronic states (95 atoms): 6,991 s on 16 vCPUs (Intel Xeon).", "r²SCAN+rVV10 single points in our DFT code, with a search for lower electronic states and Berry phases (95 atoms): 4,320 s on 8 vCPUs (Intel Xeon).", "r²SCAN single points in our DFT code, with a search for lower electronic states and Berry phases (95 atoms): 2,852 s on 8 vCPUs (AMD EPYC).", "PBEsol single points in our DFT code, with a search for lower electronic states and Berry phases (95 atoms): 1,758 s on 8 vCPUs (Intel Xeon).", "LDA single points in our DFT code, with a search for lower electronic states and Berry phases (95 atoms): 1,677 s on 8 vCPUs (Intel Xeon).", "r²SCAN+rVV10 single points in our DFT code, with a search for lower electronic states, 2 runs (95 atoms): 213 to 225 s each on 8 vCPUs (Intel Xeon)."]}